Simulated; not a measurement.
{"formula": "GaP", "space_group": "P6_3mc", "property": "effective masses", "method": {"name": "r²SCAN without spin–orbit coupling or phonons, as the bare bands' conductivity masses, averaged over each edge's carriers at 300 K", "program": "The DFT code and BoltzTraP2 26.3.1", "known_error": "In our tests against HSE06 with spin–orbit coupling, r²SCAN's mean masses were 8% off for the electrons of 12 semiconductors and 13% off for the holes of nine, which were mostly too light."}, "notes": ["A carrier's mass is the harmonic mean over directions.", "The distance to the next band is the least at one k-point, among the states within 0.1 eV of the edge.", "Spin–orbit coupling splits a degenerate valence top, and can make the holes' density-of-states mass lighter.", "The remaining notes are on the crystal's structure and ground state.", "The gap in r²SCAN is typically 20 to 30% too narrow, by our tests."], "values": {"electron_mass_mₑ": 0.3, "electron_masses_by_direction_mₑ": {"in the ab plane": 0.27, "along c": 0.38}, "electron_density_of_states_mass_mₑ": 1.1, "effective_density_of_conduction_states_at_300_K_per_cm3": 2.8e+19, "conduction_bottom_at": "Γ", "distance_to_the_next_conduction_band_eV": 0.27, "hole_mass_mₑ": 0.61, "hole_masses_by_direction_mₑ": {"in the ab plane": 0.53, "along c": 0.89}, "hole_density_of_states_mass_mₑ": 0.98, "effective_density_of_valence_states_at_300_K_per_cm3": 2.4e+19, "valence_top_at": "Γ", "distance_to_the_next_valence_band_eV": 0.0}, "measured": ["Measured on GaP (F-43m): electron mass 0.35 m_e (298 K).", "Measured on GaP (F-43m): electron mass 0.25 m_e (n-type, cyclotron mass, B along [100], pulsed-field cyclotron resonance).", "Measured on GaP (zincblende, F-43m): electron mass 0.35 m_e (X minimum).", "Measured on GaP (F-43m): electron mass 0.34 m_e (minimum on [100] axis, liquid-helium temperature).", "Measured on GaP (zincblende, F-43m): electron mass 0.35 m_e.", "Measured on GaP (phase not stated): hole mass 0.6 m_e (4 K).", "Measured on GaP (F-43m): hole mass 0.5 m_e (298 K).", "Measured on GaP (zincblende, F-43m): hole mass 0.62 m_e.", "Measured on GaP (sphalerite, F-43m): hole mass 0.67 m_e.", "Measured on GaP (F-43m): hole mass 0.5 m_e (mean value).", "Measured on GaP (zincblende, F-43m): hole mass 0.5 m_e (300 K).", "Measured on GaP (cubic, F-43m): hole mass 0.6 m_e."], "structure": {"cell": {"a": 3.843, "c": 6.334}, "sites": [["Ga", "2b", "1/3", "2/3", 0], ["P", "2b", "1/3", "2/3", 0.3739]], "relaxed_in": "r²SCAN", "starting_structure": "a calculated one from the Open Quantum Materials Database"}, "ground_state": {"method": "r²SCAN", "program": "dft", "energy_above_hull_meV_per_atom": 10, "magnetic_order": "none"}, "notes_on_the_results": {"notes": ["Two bands meet at the valence top.", "The remaining notes are on the crystal's structure and ground state.", "The crystal lies 10 meV per atom above another structure of this formula, a measured one (COD 9008846) in space group F-43m."]}, "run_times": {"this_property": ["r²SCAN single point with band energies, 6 runs (4 atoms, 144 k-points): from 6 s (bands at 64 k-points) to 19 s (bands at 320 k-points) on 4 vCPUs, summing to 73 s.", "BoltzTraP2, band interpolation and Boltzmann transport (4 atoms, 5 bands, 616 irreducible k-points): 69 s on 4 vCPUs (AMD EPYC).", "Together these used 9.5 vCPU-minutes."]}}